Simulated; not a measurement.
{"formula": "KTaSiS5", "space_group": "P-1", "property": "spin–orbit splittings at the band edges", "method": {"name": "r²SCAN with spin–orbit coupling", "program": "dft", "known_error": "In our tests on 11 semiconductors with no atom heavier than tellurium, r²SCAN's split-off energies were typically 5% under the measured ones (in Carrier and Wei, arXiv:cond-mat/0403409), while its gaps are usually too narrow, and its spin splittings have had only one test against measurement (Sakano et al., arXiv:1205.3005)."}, "notes": ["The bands, and so the gap, were made self-consistent with spin–orbit coupling, with no atom moved.", "The crystal has an inversion, which with time reversal keeps every level twofold, so no band's spins are split.", "Coordinates of k are in the reciprocal axes of the conventional cell.", "The remaining notes are on the crystal's structure and ground state.", "The gap in r²SCAN is typically 20 to 30% too narrow, by our tests."], "values": {"r²SCAN_gap_without_the_coupling_eV": 1.16, "r²SCAN_gap_with_the_coupling_eV": 1.16, "valence_top_at": "near k = (0.42, 0.19, 0.4)", "conduction_bottom_at": "Γ", "valence_spin_splitting_meV": 0, "valence_spin_splitting_coefficient_α_eV_Å": 0, "conduction_spin_splitting_meV": 0, "conduction_spin_splitting_coefficient_α_eV_Å": 0}, "structure": {"cell": {"a": 6.957, "b": 7.034, "c": 8.919, "alpha": 69.5, "beta": 79.5, "gamma": 74.7}, "sites": [["K", "2i", 0.0803, 0.3628, 0.3107], ["Ta", "2i", 0.2603, 0.9725, 0.9946], ["Si", "2i", 0.485, 0.6975, 0.38], ["S", "2i", 0.0672, 0.7632, 0.9714], ["S", "2i", 0.2082, 0.8759, 0.2973], ["S", "2i", 0.2704, 0.1566, 0.6979], ["S", "2i", 0.4304, 0.2484, 0.0063], ["S", "2i", 0.4465, 0.6114, 0.6395]], "relaxed_in": "r²SCAN", "starting_structure": "a guess, made by putting other elements into another crystal's structure, and relaxing or resizing it with learned potentials"}, "ground_state": {"method": "r²SCAN", "program": "dft", "energy_above_hull_meV_per_atom": 0, "magnetic_order": "none"}, "notes_on_the_results": {"notes": ["Without the coupling, neither edge is a threefold level that lies clear of the other bands, so no split-off energy is given."]}, "run_times": {"this_property": ["r²SCAN+SOC single point with band energies (16 atoms, 24 k-points, with a search for the band edges over many further k-points): 9 s on 16 vCPUs (AMD EPYC)."]}}